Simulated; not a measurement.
{"formula": "Ta2MoTe6", "space_group": "C2/m", "property": "orbital make-up of the electronic states", "method": {"name": "r²SCAN+rVV10, with Löwdin's projections of the states", "program": "our DFT code", "known_error": "In our tests on 61 crystals, our DFT code and VASP agreed within 0.05 eV on a centre and 1 point on a share nine times in ten, but another choice of orbitals often changes a share by 10 to 60% of itself, and typically moves a centre by 0.1 eV, or by 0.3 for an early metal's d and 0.7 for a metal's p."}, "notes": ["Our DFT code projects the states on free atoms' orbitals, made orthogonal by Löwdin's method, and our own script averages over energy, so counts and shares are approximate.", "A shell's centre is the mean energy of the middle 80% of its filled states, over all its element's atoms, and its marks are the means around their 10% and 90% points. Its count includes its share of the bonds, so a formally empty shell has one too.", "Energies are from the Fermi level, and states are counted down to −17 eV. A shell may have gaps between its marks, so its centre is a mean and needn't be a level. Weight in a distant band can pull a mark far out, and the centre too.", "Densities of states are of both spins, and are converged to about 5%, except beside narrow peaks and in dips. Those at the Fermi level are averaged over about 0.1 eV, so beside a steep edge they take in its tail.", "The rest of the states lies in shells that aren't named, such as most elements' outer s, or in no orbital, as between the atoms. Most metals' empty p shells aren't projected on, so their neighbours' counts and shares take in part of that weight.", "These states are calculated without spin–orbit coupling, which would split Ta 5d and Te 5p."], "values": {"filled_shells": {"Ta 5d": {"electrons_per_atom": 4.1, "centre_eV": -2.67, "lower_mark_eV": null, "upper_mark_eV": -0.7}, "Mo 4d": {"electrons_per_atom": 5.5, "centre_eV": -2.25, "lower_mark_eV": -5.7, "upper_mark_eV": -0.6}, "Te 5s": {"electrons_per_atom": 1.8, "centre_eV": -11.41, "lower_mark_eV": -12.5, "upper_mark_eV": -7.2}, "Te 5p": {"electrons_per_atom": 4.2, "centre_eV": -3.11, "lower_mark_eV": -5.2, "upper_mark_eV": -1.0}}, "states_at_the_fermi_level_per_eV_per_atom": 0.27, "mean_states_per_eV_per_atom_in_ranges_from_the_fermi_level": {"−1.5 to 0 eV": 0.66, "−0.3 to 0 eV": 0.34, "0 to 0.3 eV": 0.3, "0 to 1.5 eV": 0.4}, "shares_at_the_fermi_level_percent": {"Te 5p": 47, "Ta 5d": 30, "Mo 4d": 19, "Te 5s": 1, "the rest": 3}, "states_at_the_fermi_level_per_eV_per_atom_of_its_element": {"Ta 5d": 0.36, "Mo 4d": 0.47, "Te 5s": 0.006, "Te 5p": 0.19}}, "structure": {"cell": {"a": 17.672, "b": 3.644, "c": 8.149, "beta": 112.21}, "sites": [["Ta", "4i", 0.3566, 0, 0.7224], ["Mo", "2a", 0, 0, 0], ["Te", "4i", 0.1677, 0, 0.0539], ["Te", "4i", 0.1769, 0, 0.561], ["Te", "4i", 0.4895, 0, 0.2515]], "relaxed_in": "r²SCAN+rVV10", "starting_structure": "a calculated one from the Alexandria database"}, "ground_state": {"method": "r²SCAN+rVV10", "program": "our DFT code", "energy_above_hull_meV_per_atom": 21, "magnetic_order": "none"}, "notes_on_the_results": {"notes": ["Part of Ta 5d lies far down, among the s bands, which pull its lower mark down to −7.4 eV, so that isn't given as a value.", "Within 1.5 eV of the Fermi level the density of states, per eV and atom and averaged over about 0.1 eV, is highest (0.98) at −1.05 eV. Within 1.5 eV of the Fermi level it is lowest (0.24) at +0.50 eV."]}, "run_times": {"this_property": ["Our DFT code, r²SCAN+rVV10 single point with density of states (9 atoms, 500 k-points, 2,916-point k-mesh for the density of states): 77 s on 16 vCPUs (AMD EPYC)."]}}